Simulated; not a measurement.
{"formula": "Y2CoZn", "space_group": "Amm2", "property": "plasma frequency and Fermi velocity", "method": {"name": "r²SCAN", "program": "The DFT code and BoltzTraP2 26.3.1", "known_error": "In our tests on 28 metals, its plasma frequencies missed the measured ones by 13% in the median and were mostly too high, most of all in the magnets Fe and FeSn, at 1.7 and 2.6 times the measured."}, "notes": ["BoltzTraP2 interpolated the bands from 535 irreducible k-points. The sums over the Fermi surface are at 300 K, without spin–orbit coupling. The plasma frequency is Drude's, unscreened. All electrons are taken to have one mean free path λ, which isn't calculated. Correlations that make electrons heavier are left out.", "These are the figures of the magnetic order that is given, and can change much with that order.", "The remaining notes are on the crystal's structure and ground state.", "r²SCAN puts the magnetic metals Cr, Fe and Co too low in energy beside many of their compounds, so one that has been made can seem unstable, most of all where that element is among its competing phases.", "r²SCAN can give a metal moments that are too large, or that the real one lacks, and can choose the wrong order."], "caution": "The crystal's structure or ground state is in some doubt; see the notes after the results.", "structure": {"cell": {"a": 4.389, "b": 3.812, "c": 10.504}, "sites": [["Y", "2a", 0, 0, 0], ["Y", "2b", 0.5, 0, 0.2846], ["Co", "2a", 0, 0, 0.7102], ["Zn", "2b", 0.5, 0, 0.576]], "relaxed_in": "r²SCAN", "starting_structure": "a calculated one from the Alexandria database"}, "values": {"plasma_frequency_eV": 2.15, "rms_fermi_velocity_1e5_m_per_s": 2.5, "resistivity_times_mean_free_path_1e-16_ohm_m2": 28.8, "lowest_plasma_frequency_eV": 1.59, "highest_plasma_frequency_eV": 2.94, "resistivity_times_mean_free_path_along_best_axis_1e-16_ohm_m2": 16.9, "resistivity_times_mean_free_path_along_worst_axis_1e-16_ohm_m2": 45.1}, "ground_state": {"method": "r²SCAN", "program": "dft", "energy_above_hull_meV_per_atom": 75, "magnetic_order": "antiferromagnetic", "kind_of_order_is_decided_in_this_method": false}, "notes_on_the_results": {"notes": ["The plasma frequency is 2.94 eV along b, 1.64 along c and 1.59 along a, with a root mean square of 2.15. On their own k-mesh, these sums have 0.62 states per eV and atom at the Fermi level.", "The resistivity times λ is 16.9 × 10⁻¹⁶ Ω m² along b, 43.9 along a and 45.1 along c, with a harmonic mean of 28.8.", "The remaining notes are on the crystal's structure and ground state.", "Another structure of this formula, one built by analogy in space group Fm-3m, lies 51 meV per atom below the crystal.", "The magnetic order is undecided, since the lowest states are too close to rank with confidence.", "Against the structure on which the magnetic orders were first compared, the lowest one's relaxation strains the crystal by up to 2.8%."]}, "run_times": {"this_property": ["r²SCAN single point with band energies, 5 runs (8 atoms, 1,280 k-points, spin-polarised): from 40 s to 2.0 min (both of those: bands at 320 k-points) on 16 vCPUs, summing to 7.0 min.", "BoltzTraP2, band interpolation and Boltzmann transport, 3 runs (8 atoms, 14 bands): from 4 s (88 irreducible k-points) to 5 s (535 irreducible k-points) on 4 vCPUs (Intel Xeon), summing to 14 s.", "Together these used 1.9 vCPU-hours."]}}